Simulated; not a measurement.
{"formula": "ScCo3C", "space_group": "Pm-3m", "property": "phonon-limited electrical resistivity", "method": {"name": "An attempt at harmonic phonons and their coupling to each spin's electrons by linear response in PBEsol, without spin–orbit coupling", "program": "dft", "known_error": "It leaves out magnons and disorder of the spins, and in our tests it gave 0.24 to 0.79 times the measured resistivities of seven magnets that are ordered at 300 K, and Fe's current a polarisation of 21%, against 77% measured in a film (arXiv:2412.20531)."}, "notes": ["It's in PBEsol since we don't run r²SCAN's linear response on magnets.", "The remaining notes are on the crystal's structure and ground state.", "r²SCAN puts the magnetic metals Cr, Fe and Co too low in energy beside many of their compounds, so one that has been made can seem unstable, most of all where that element is among its competing phases.", "r²SCAN can give a metal moments that are too large, or that the real one lacks, and can choose the wrong order."], "values": {"resistivity_300K_microohm_cm": null}, "structure": {"cell": {"a": 3.833}, "sites": [["Sc", "1a", 0, 0, 0], ["Co", "3c", 0, 0.5, 0.5], ["C", "1b", 0.5, 0.5, 0.5]], "relaxed_in": "r²SCAN", "starting_structure": "a calculated one from the Materials Project"}, "ground_state": {"method": "r²SCAN", "program": "dft", "energy_above_hull_meV_per_atom": 84, "magnetic_order": "ferromagnetic"}, "notes_on_the_results": {"notes": ["No value is given. PBEsol loses its moments, so the response would be of another state than the ground state's. Either state may be the real one."]}, "run_times": {"this_property": ["PBEsol single point, 3 runs (5 atoms): from 5 s (13×13×13 k-mesh) to 9 s (13×13×13 k-mesh, spin-polarised) on 4 vCPUs (AMD EPYC), summing to 20 s.", "PBEsol relaxation (5 atoms, 686 k-points, 6 steps): 7 s on 4 vCPUs (AMD EPYC).", "Together these used 1.8 vCPU-minutes."]}}